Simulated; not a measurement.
{"material": "amorphous Hf₇₄Y₁₅Si₁₁ oxide", "nominal_atomic_percent": {"Hf": 25.3, "O": 65.81, "Si": 3.76, "Y": 5.13}, "how_its_cells_were_made": "The learned potential PET-MAD-S 1.6 cooled 6 melts of about 100 atoms (starting temperature 4300 to 4500 K) at 95 to 99 K/ps, with its pressure corrected to DFT's, to 45% of their starting temperature, and then to 300 K in a few ps. VASP, in r²SCAN+rVV10 without spin, then relaxed each glass's atoms and volume at 0 K. Springs kept the hot anions from pairing. So fast a quench leaves more disorder than a real glass has, and the composition may really crystallise or unmix.", "cell": "Number 5 of 6. One cell's values scatter about the glass's.", "atoms_in_the_cell": {"Hf": 25, "O": 67, "Si": 4, "Y": 6}, "structure": {"method": "A learned potential's quench, last relaxed in r²SCAN+rVV10 by our DFT code.", "cubic_cell_side_angstrom": 10.958, "positions_angstrom": {"Hf": [[10.27, 3.16, 4.8], [1.61, 0.78, 10.67], [2.05, 0.85, 4.72], [2.75, 10.32, 7.63], [1.09, 7.94, 9.78], [2.03, 4.18, 9.78], [9.62, 1.28, 0.64], [5.55, 4.74, 0.56], [4.45, 1.08, 2.4], [6.73, 5.58, 8.59], [8.58, 0.15, 4.08], [5.89, 7.95, 2.7], [7.1, 2.95, 3.08], [6.93, 8.01, 5.78], [8.58, 7.23, 10.84], [7.18, 2.17, 9.34], [1.19, 2.97, 2.27], [7.44, 3.47, 6.13], [10.48, 5.21, 7.97], [10.77, 9.52, 5.61], [3.04, 8.62, 4.35], [5.98, 8.94, 8.64], [4.58, 2.55, 7.28], [7.33, 10.22, 0.92], [0.92, 6.33, 4.34]], "O": [[7.5, 4.21, 1.49], [2.01, 0.93, 8.73], [3.85, 8.39, 2.31], [3.54, 1.07, 6.32], [5.17, 6.1, 2.09], [1.62, 2.84, 0.22], [9.86, 9.61, 3.79], [5.3, 1.66, 8.84], [5.23, 8.15, 4.58], [6.14, 3.96, 4.49], [8.78, 3.0, 10.57], [8.16, 8.4, 9.05], [3.33, 3.77, 5.64], [5.99, 7.23, 7.58], [8.63, 4.47, 3.95], [8.26, 2.24, 7.75], [5.22, 3.12, 1.91], [6.49, 9.74, 6.95], [5.95, 4.16, 7.37], [1.25, 8.03, 5.39], [3.64, 9.44, 6.05], [7.65, 5.88, 6.02], [2.47, 4.5, 2.17], [9.68, 0.38, 5.72], [9.45, 5.57, 0.5], [7.71, 0.65, 10.49], [10.37, 8.06, 0.03], [8.37, 2.22, 4.63], [3.5, 0.62, 0.66], [1.01, 2.62, 6.14], [5.99, 1.31, 3.65], [6.37, 3.95, 9.88], [9.34, 10.26, 1.11], [10.19, 9.94, 7.88], [7.47, 7.06, 3.87], [10.62, 0.94, 9.94], [2.86, 7.58, 10.67], [7.2, 9.79, 4.48], [3.74, 10.8, 3.84], [7.6, 8.17, 1.39], [5.64, 10.16, 2.0], [0.51, 0.9, 1.49], [1.69, 8.81, 8.18], [1.56, 9.74, 0.05], [6.11, 1.89, 6.2], [9.55, 4.03, 6.48], [8.08, 1.16, 2.21], [3.02, 6.45, 4.12], [1.13, 5.24, 6.46], [1.02, 7.37, 2.6], [0.29, 3.55, 8.69], [1.14, 10.89, 6.35], [2.85, 3.7, 8.0], [6.11, 9.35, 10.56], [1.43, 10.03, 3.92], [10.43, 7.34, 8.25], [6.53, 6.41, 10.43], [8.64, 5.51, 8.8], [9.94, 6.57, 4.72], [8.9, 8.43, 6.38], [2.89, 2.18, 3.25], [1.02, 5.85, 9.57], [10.04, 3.21, 1.71], [3.74, 4.87, 10.7], [4.19, 9.69, 8.91], [0.51, 4.35, 3.79], [0.36, 1.73, 3.85]], "Si": [[9.39, 8.56, 7.96], [8.98, 4.09, 0.8], [2.01, 3.87, 6.56], [8.47, 5.96, 4.57]], "Y": [[10.66, 1.27, 7.77], [0.2, 9.4, 1.94], [4.08, 4.44, 3.74], [3.93, 9.46, 0.24], [5.4, 10.93, 5.37], [2.84, 6.53, 1.58]]}}, "density": {"method": "The volume that VASP's r²SCAN+rVV10 gave after the learned potential's quench.", "known_error": "It was 4% from the measured density (root mean square) in 45 oxide glasses and dense films.", "g_per_cm3": 7.8}, "thermal_conductivity": {"method": "Calculated by the harmonic theory of Allen and Feldman, in r²SCAN+rVV10 without spin, by our plane-wave PAW DFT code. That relaxed the cell's atoms again at its volume, to 0.003 eV/Å, and found its force constants by perturbation theory, at 500 eV and Γ. They were interpolated to 4×4×4 wavevectors, with the long-ranged forces of the Born charges. A mode's diffusivity sums its couplings to the others by the heat flux, and we gave that sum's delta function a Gaussian's standard deviation of 1.1 meV, which is four spacings of the lower half of the modes. The modes have Bose–Einstein statistics, and the structure is frozen at every temperature. Anharmonicity, the long free paths of sound waves, any electrons' heat and a film's interfaces are left out.", "known_error": "It usually reads low, and it failed its check on films. For about 55 bulk oxide glasses at room temperature, it gave a median 0.8 of the measured value, and 0.65 to 1.1 for eight in ten. About a quarter of those were measured as diffusivities, which we multiplied by our own heat capacities. For 19 oxide and nitride films the median was 0.8 too, but that range was 0.5 to 1.6, and it predicted the changes between one laboratory's films no better than assuming none. In–Zn and In–Ga–Zn oxides read 0.45 to 0.75, and no oxide of Hf or Zr could be checked. Other temperatures are nearly unchecked, and the cold values can be much lower still, as Si₃N₄'s was at 100 K.", "cautions": ["Some of these results are doubtful; see the notes after them."], "at_300_k_w_per_m_k": 0.771, "along_x_y_and_z_at_300_k_w_per_m_k": [0.79, 0.759, 0.764], "by_temperature_w_per_m_k": {"100 K": 0.395, "150 K": 0.538, "200 K": 0.642, "250 K": 0.717, "300 K": 0.771, "400 K": 0.838, "500 K": 0.876, "600 K": 0.898}, "notes_on_the_results": {"cautions": ["In this cell, some interpolated modes away from Γ are imaginary, and are left out."]}}, "dielectric_response": {"method": "Perturbation theory in r²SCAN+rVV10 by our DFT code, on a shifted 2×2×2 mesh, with the ions' part from the harmonic modes at Γ. One soft mode can dominate that part in a cell.", "known_error": "These weren't themselves checked against measurements. In 356 oxide cells both constants were a median 2% above those of a method in VASP, whose static constant erred by about 25% against measured oxides. That one was 1.6 to 1.8 times too high for five of nine films with much La or Zr, and only 0.4 to 0.6 of the four highest measured constants, those of Nb₂O₅, SrTa₂O₆, LaLuO₃ and a bismuth borate.", "electronic_dielectric_constant": 3.98, "static_dielectric_constant": 20.4, "mean_born_charges_e": {"Hf": 4.87, "O": -2.37, "Si": 3.4, "Y": 3.88}}, "run_times": ["r²SCAN+rVV10 relaxation, perturbation theory with a field and Allen–Feldman sums in our DFT code (102 atoms): 801 s on 16 vCPUs (AMD EPYC)."]}